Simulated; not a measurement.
{"formula": "In3AlAs4", "space_group": "P-43m", "property": "a dopant's or impurity's charge states, levels and formation energy", "of": {"defect": "Na on In's site"}, "series": ["Guests on In's site in In3AlAs4 (P-43m)", "Na on In's site in different crystals"], "results": {"r²SCAN+rVV10": {"method": {"name": "r²SCAN+rVV10 supercell at one k-point, searched from several starting structures in PBEsol, corrected for its size, and set against HSE06's band edges, with the energies of the states that are stable or nearly so from a larger supercell of 96 atoms at four k-points", "program": "VASP 6.6.1 for the supercells and the alignment of the band edges, and our DFT code for the host's permittivities, gap in HSE06 and competing phases, with our own scripts for the search, the relaxations and the size correction", "known_error": "As it's run here, against 16 measured levels of s and p elements on a site (12 in Si or Ge), this method was 0.09 eV off on average, or 7% of the gap (34% at worst), where guessing mid-gap is 31% off. That passed our mark. It gave no value for 2 more. The tests of the method as it's run here weren't blind: the calculation, and our rules for which values count, were refined after results on those cases had been seen, though nothing was fitted to them. Localised holes have come out as much as 0.8 eV too deep, which for Zn in Ga₂O₃ was 108% of the measured depth. Formation energies were checked only for 8 interstitial 3d metals in Si, and were 0.43 eV (16%) from measured ones on average, and mostly too low.", "formation_energies": "They are VASP's, all raised by 0.04 eV, which is our DFT code's difference from it on single points at a charge of −2, each with its own elements. That is because VASP's PAW files here are lighter."}, "values": {"host_band_gap_in_HSE06_eV": 1.04, "stable_charges": [0, -1, -2], "further_charges_may_be_stable": true, "transition_levels": [{"charges": "0/-1", "above_valence_band_eV": null, "below_conduction_band_eV": null}, {"charges": "-1/-2", "rests_on": "the carrier's orbital in the distorted cell without it, which avoids self-interaction", "above_valence_band_eV": 0.57, "below_conduction_band_eV": 0.46}], "formation_energy_with_fermi_level_at_valence_band_top_eV": {"+2": 2.75, "0": 2.58, "-1": 2.75, "-2": 3.32}, "formation_energy_with_fermi_level_in_mid_gap_eV": 2.23, "growth_for_these_energies": {"favours_the_defect": "most", "chemical_potentials_from_elements_at_0_K_eV": {"Na": -0.9, "In": -0.6}, "in_equilibrium_with": ["the phases into which the crystal would decompose, in its place", "solid InAs from the Materials Project", "solid NaAs from the Materials Project"]}, "unpaired_electrons": {"0": 2, "-1": 1, "-2": 0}}, "bader_charges": {"method": "Bader's partition of r²SCAN+rVV10's density in our DFT code, on VASP's structures and spins, in units of e. They are usually much smaller than formal charges.", "by_the_cell's_charge": {"0": {"guest": 0.8, "atom_that_it_replaces": 0.84, "nearest_neighbours": [{"element": "As", "count": 4, "mean_charge": -1.16, "in_the_perfect_crystal": -1.15}]}, "−2": {"guest": 0.79, "atom_that_it_replaces": 0.84, "nearest_neighbours": [{"element": "As", "count": 4, "mean_charge": -1.32, "in_the_perfect_crystal": -1.15}]}}}, "second_code": {"method": "Our DFT code repeated the stable states in r²SCAN+rVV10 as single points on VASP's structures and spins, with its own PAW files and its own energies of the elements. It then searched each for a lower electronic state, with the spin free and the atoms held. The structures, the band edges, any change in a larger supercell and any hydrogen-like estimate are taken from the first calculation, so those aren't checked. For a localised carrier only the closed shell at its structure was repeated, since its energy is taken from that.", "levels_above_valence_band": {"(−1/−2)": {"VASP_eV": 0.57, "dft_eV": 0.56, "difference_as_percent_of_the_gap": -1.0}}, "formation_energy_from_the_elements_in_mid_gap": {"VASP_eV": 1.9, "dft_eV": 1.93, "difference_as_percent": 2.0}, "search_by_charge": {"0": "It found no state more than 0.05 eV lower.", "−2": "It found no state more than 0.05 eV lower."}}}, "HSE06": {"method": {"name": "HSE06 supercell at one k-point, with the atoms relaxed from where r²SCAN+rVV10 left them after a search in PBEsol, and corrected for its size, with r²SCAN+rVV10's changes of energy in a larger supercell of 96 atoms at four k-points", "program": "Our DFT code, after the semilocal runs in VASP 6.6.1, with our own scripts for the search, the relaxations and the size correction", "known_error": "As it's run here, against 18 measured levels of s and p elements on a site (13 in Si or Ge), this method was 0.08 eV off on average, or 9% of the gap (36% at worst), and mostly too high, where guessing mid-gap is 32% off. That passed our mark. The tests of the method as it's run here weren't blind: the calculation, and our rules for which values count, were refined after results on those cases had been seen, though nothing was fitted to them. It usually binds a localised hole less deeply than the study in r²SCAN does."}, "values": {"host_band_gap_eV": 1.04, "stable_charges": [0, -1, -2], "transition_levels": [{"charges": "0/-1", "above_valence_band_eV": 0.41, "below_conduction_band_eV": 0.63, "doubt": "Its hole may be widely spread, which in so small a cell makes it too deep"}, {"charges": "-1/-2", "above_valence_band_eV": 0.47, "below_conduction_band_eV": 0.56}], "capture_of_a_carrier": {"charge_before": -1, "captures": "electron", "zero_phonon_line_eV": 0.56, "mean_phonon_energy_meV": 20, "huang_rhys_factor": 13.6, "classical_barrier_to_nonradiative_capture_eV": 0.08, "emission_peak_if_radiative_eV": 0.29, "emission_width_at_300_K_eV": 0.29}}}, "DD-RSH-CAM": {"method": {"name": "DD-RSH-CAM supercell at one k-point, with the atoms relaxed from where r²SCAN+rVV10 left them after a search in PBEsol, and corrected for its size, with r²SCAN+rVV10's changes of energy in a larger supercell of 96 atoms at four k-points", "program": "Our DFT code, after the semilocal runs in VASP 6.6.1, with our own scripts for the search, the relaxations and the size correction", "known_error": "As it's run here, against 16 measured levels of s and p elements on a site (13 in Si or Ge), this method was 0.10 eV off on average, or 10% of the gap (42% at worst), and mostly too high, where guessing mid-gap is 31% off. That passed our mark. It gave no value for 2 more. The tests of the method as it's run here weren't blind: the calculation, and our rules for which values count, were refined after results on those cases had been seen, though nothing was fitted to them. Localised holes have come out over 1 eV too deep, which for Li in MgO is over 150% of the measured depth."}, "values": {"host_band_gap_eV": 1.15, "stable_charges": [2, 0, -1, -2], "further_charges_may_be_stable": true, "transition_levels": [{"charges": "+2/0", "above_valence_band_eV": 0.02, "below_conduction_band_eV": 1.14, "doubt": "One of its states may have a widely spread carrier, so it is less sure"}, {"charges": "0/-1", "above_valence_band_eV": 0.45, "below_conduction_band_eV": 0.7, "doubt": "Its hole may be widely spread, which in so small a cell makes it too deep"}, {"charges": "-1/-2", "above_valence_band_eV": 0.52, "below_conduction_band_eV": 0.63}], "capture_of_a_carrier": {"charge_before": -1, "captures": "electron", "zero_phonon_line_eV": 0.63, "relaxation_energy_eV": 0.24, "mean_phonon_energy_meV": 19, "huang_rhys_factor": 12.3, "classical_barrier_to_nonradiative_capture_eV": 0.16, "emission_peak_if_radiative_eV": 0.39}}}}, "formation_energy_from_the_elements_in_mid_gap": {"about": "The guest comes from its element at 0 K, and any atom that it replaces returns to its own, so no compound limits their chemical potentials. The Fermi level is in the middle of HSE06's gap, and each method has its own lowest charge there. The elements have r²SCAN's structures and magnetic orders in each method, but for weak moments and moves worth under 0.05 eV, and any change that r²SCAN found in a larger supercell is added in each. Unless it's noted otherwise, the r²SCAN and rev-vdW-DF2 values are VASP's, shifted by our DFT code's difference from it on single points in r²SCAN. The HSE06 value comes from the same code and supercells as its levels, with no dispersion forces. The rev-vdW-DF2 value comes from single points in VASP on r²SCAN's structures and spins, at each charge within 0.5 eV of the lowest in r²SCAN. HSE06's and rev-vdW-DF2's formation energies haven't been checked against measurements. The charge in mid-gap is −1 in r²SCAN+rVV10, −2 in HSE06.", "r²SCAN+rVV10": {"program": "VASP, shifted towards our DFT code", "charge": -1, "energy_eV": 1.93}, "HSE06": {"program": "our DFT code", "charge": -2, "energy_eV": 2.17, "by_charge_with_fermi_level_at_valence_band_top_eV": {"0": 2.33, "−1": 2.74, "−2": 3.21}}, "rev-vdW-DF2": {"no_value": "In r²SCAN the state in mid-gap has a localised carrier that this functional isn't expected to hold, so it wasn't run."}, "agreement": {"on_the_sign": "they agree", "spread_eV": 0.24, "spread_as_percent_of_the_mean_size": 12}}, "explaining_quantities": {"about": "These are for the first supercell, and the charges that came out stable, except those whose energy is only an estimate. Each functional relaxes from the last one's structure, and stops once it's predicted to gain under 8 meV more (16 in r²SCAN, after its first step), so distances may be a few hundredths of an Å off its own minimum, or still the last one's. One k-point can split bonds that should be equal, by as much as 6% for a soft centre in a narrow gap, and so a splitting of that size doesn't show a real distortion. A guest's move off its site may be false too. Orbitals are Kohn–Sham ones at the supercell's one k-point, which misses the band edges, and count from that functional's own valence-band top with no correction for the cell's charge, so they aren't transition levels. The nearest atoms needn't all be bonded.", "host_band_edges_on_r²SCAN+rVV10's_structure_with_the_mean_potentials_aligned": {"r²SCAN+rVV10": {"valence_band_top_eV": 0.0, "conduction_band_bottom_eV": 0.74}, "HSE06": {"valence_band_top_eV": -0.17, "conduction_band_bottom_eV": 0.87}}, "host_static_permittivity_in_r²SCAN_principal_values": [13.6, 13.6, 13.6], "r²SCAN+rVV10": {"moments_and_shares": "within VASP's atomic spheres", "nearest_atoms_of_the_replaced_atom_Å": {"As": [2.62, 2.62, 2.62, 2.63]}, "by_charge": {"0": {"nearest_atoms_Å": {"As": [2.75, 2.75, 2.78, 2.78]}, "guest_off_its_site_Å": 0.36, "largest_move_of_a_host_atom_Å": 0.36, "the_cell's_moment_μB": 2, "moment_on_the_guest_μB": 0.02, "highest_filled_orbital": {"eV": -0.26, "percent_on_the_guest": 1}, "lowest_empty_orbital": {"eV": 0.08, "percent_on_the_guest": 2}}, "-1": {"nearest_atoms_Å": {"As": [2.71, 2.71, 2.71, 2.75]}, "guest_off_its_site_Å": 0.34, "largest_move_of_a_host_atom_Å": 0.47, "percent_of_the_trapped_carrier_on_the_guest": 3}, "-2": {"nearest_atoms_Å": {"As": [2.66, 2.66, 2.66, 2.67]}, "guest_off_its_site_Å": 0.04, "largest_move_of_a_host_atom_Å": 0.11, "the_cell's_moment_μB": 0, "highest_filled_orbital": {"eV": 0.01, "percent_on_the_guest": 1}, "lowest_empty_orbital": {"eV": 2.18, "percent_on_the_guest": 0}}}}, "HSE06": {"moments_and_shares": "Hirshfeld's and Voronoi's, in our DFT code", "nearest_atoms_of_the_replaced_atom_Å": {"As": [2.62, 2.62, 2.62, 2.63]}, "by_charge": {"0": {"nearest_atoms_Å": {"As": [2.75, 2.75, 2.81, 2.81]}, "guest_off_its_site_Å": 0.37, "largest_move_of_a_host_atom_Å": 0.39, "the_cell's_moment_μB": 2, "moment_on_the_guest_μB": 0.09, "highest_filled_orbital": {"eV": -0.3, "percent_on_the_guest": 4}, "lowest_empty_orbital": {"eV": 0.46, "percent_on_the_guest": 8}}, "-1": {"nearest_atoms_Å": {"As": [2.71, 2.72, 2.72, 2.77]}, "guest_off_its_site_Å": 0.34, "largest_move_of_a_host_atom_Å": 0.48, "the_cell's_moment_μB": 1, "moment_on_the_guest_μB": 0.05, "highest_filled_orbital": {"eV": -0.17, "percent_on_the_guest": 4}, "lowest_empty_orbital": {"eV": 0.62, "percent_on_the_guest": 8}}, "-2": {"no_atom_moved_in_this_functional": true, "nearest_atoms_Å": {"As": [2.66, 2.66, 2.66, 2.67]}, "guest_off_its_site_Å": 0.04, "largest_move_of_a_host_atom_Å": 0.11, "the_cell's_moment_μB": 0, "highest_filled_orbital": {"eV": -0.05, "percent_on_the_guest": 5}, "lowest_empty_orbital": {"eV": 2.53, "percent_on_the_guest": 1}}}}, "DD-RSH-CAM": {"moments_and_shares": "Hirshfeld's and Voronoi's, in our DFT code", "nearest_atoms_of_the_replaced_atom_Å": {"As": [2.62, 2.62, 2.62, 2.63]}, "by_charge": {"+2": {"nearest_atoms_Å": {"Al": [2.77], "In": [2.79, 2.8], "As": [2.81, 2.9, 2.91, 2.92, 2.94, 2.97, 2.97]}, "guest_off_its_site_Å": 2.61, "largest_move_of_a_host_atom_Å": 2.43, "the_cell's_moment_μB": 0, "highest_filled_orbital": {"eV": -0.3, "percent_on_the_guest": 0}, "lowest_empty_orbital": {"eV": 1.59, "percent_on_the_guest": 1}}, "0": {"nearest_atoms_Å": {"As": [2.74, 2.75, 2.79, 2.8]}, "guest_off_its_site_Å": 0.38, "largest_move_of_a_host_atom_Å": 0.38, "the_cell's_moment_μB": 2, "moment_on_the_guest_μB": 0.09, "highest_filled_orbital": {"eV": -0.29, "percent_on_the_guest": 4}, "lowest_empty_orbital": {"eV": 0.5, "percent_on_the_guest": 8}}, "-1": {"no_atom_moved_in_this_functional": true, "nearest_atoms_Å": {"As": [2.71, 2.71, 2.71, 2.75]}, "guest_off_its_site_Å": 0.34, "largest_move_of_a_host_atom_Å": 0.47, "the_cell's_moment_μB": 1, "moment_on_the_guest_μB": 0.04, "highest_filled_orbital": {"eV": -0.14, "percent_on_the_guest": 4}, "lowest_empty_orbital": {"eV": 0.64, "percent_on_the_guest": 8}}, "-2": {"no_atom_moved_in_this_functional": true, "nearest_atoms_Å": {"As": [2.66, 2.66, 2.66, 2.67]}, "guest_off_its_site_Å": 0.04, "largest_move_of_a_host_atom_Å": 0.11, "the_cell's_moment_μB": 0, "highest_filled_orbital": {"eV": -0.03, "percent_on_the_guest": 5}, "lowest_empty_orbital": {"eV": 2.56, "percent_on_the_guest": 1}}}}}, "structure": {"host": {"relaxed_in": "r²SCAN+rVV10", "relaxed_by": "our DFT code", "cell": {"a": 5.973}, "sites": [["In", "3c", 0, 0.5, 0.5], ["Al", "1a", 0, 0, 0], ["As", "4e", 0.2392, 0.2392, 0.2392]], "starting_structure": "an ordered model of a disordered alloy, made by putting other elements into a structure from the Materials Project or the Crystallography Open Database and relaxing it with the learned potential PET-OMat"}, "defect_in_r²SCAN+rVV10": {"supercell_vectors_Å": [[-5.973, -5.973, 5.973], [-5.973, 5.973, 5.973], [-5.973, 0.0, -11.945]], "the_16_nearest_atoms_from_the_guest_by_charge_Å": {"0": [["As", -1.32, -1.87, 1.53], ["As", 1.31, -1.86, -1.55], ["As", 1.6, 1.39, 1.8], ["As", -1.6, 1.37, -1.82], ["In", -3.01, 2.63, 0.01], ["In", 3.01, 2.63, -0.04], ["Al", -0.06, 2.67, 3.06], ["Al", 0.06, 2.67, -3.08], ["In", -2.94, -0.45, 2.95], ["In", 2.94, -0.45, -2.98], ["In", 3.0, -0.45, 3.03], ["In", -3.0, -0.45, -3.05], ["In", 2.88, -3.31, -0.06], ["In", -2.89, -3.32, 0.04], ["Al", -0.06, -3.36, 2.98], ["Al", 0.05, -3.36, -3.0]], "-1": [["As", 1.55, 1.34, 1.77], ["As", -1.11, -1.78, 1.72], ["As", 1.54, -1.78, -1.35], ["As", -1.47, 1.62, -1.66], ["In", -2.83, 2.82, 0.25], ["In", -2.82, -0.29, -2.86], ["Al", 0.27, 2.85, -2.87], ["In", -2.69, -0.32, 3.16], ["In", 3.15, 2.72, 0.28], ["In", 3.15, -0.31, -2.75], ["In", -2.7, -3.22, 0.28], ["Al", 0.26, 2.78, 3.21], ["Al", 0.28, -3.24, -2.8], ["In", 3.11, -0.19, 3.15], ["In", 3.12, -3.19, 0.14], ["Al", 0.13, -3.24, 3.2]], "-2": [["As", 1.4, 1.58, 1.62], ["As", -1.39, 1.57, -1.63], ["As", -1.37, -1.66, 1.57], ["As", 1.37, -1.65, -1.59], ["In", -2.93, 2.94, -0.07], ["In", -2.93, -0.12, 2.94], ["In", 2.94, 2.94, 0.05], ["In", 2.93, -0.12, -2.97], ["In", 2.94, 0.01, 2.97], ["In", -2.93, 0.01, -3.0], ["In", 2.93, -3.04, -0.07], ["In", -2.93, -3.04, 0.05], ["Al", 0.04, 2.98, 3.01], ["Al", -0.03, 2.99, -3.03], ["Al", -0.08, -3.08, 3.02], ["Al", 0.08, -3.08, -3.04]]}}}, "notes": {"on all the methods": ["Charges from +2 to −2 were calculated, in a supercell of 48 atoms whose images lie 10.3 Å apart. There, at one mean-value k-point, away from Γ, VASP relaxed 53 defect structures with PBEsol, and then, with r²SCAN+rVV10, the best at each charge that the defect held. A relaxation stops, often at its first step in the second functional, once it is predicted to gain under 4 meV more in the first or 8 meV in the second (16 after its first step), and that gain is counted. One that runs out of steps may have up to 50 meV left. The size correction (after Kumagai and Oba) uses a static permittivity of 13.6. Of the structures in PBEsol, 28 began from random distortions, at charges of +2, +1, 0, −1 and −2, and ten of these came to no usable end. Where PBEsol left other forms near the best there, the lowest few were relaxed in r²SCAN+rVV10 too. Last, four in PBEsol began from the best structure of a nearby charge. That stage found no clearly lower state that is counted. Since the first supercell's size can decide between close structures, one more of them, at a charge of 0, was relaxed in r²SCAN+rVV10 in a larger one too. No clearly lower state came of that.", "Only the nearest neighbours are listed, so longer bonds may be left out.", "Every value leaves out spin–orbit coupling, which in r²SCAN+rVV10 narrows the host's gap by 0.10 eV (14%).", "The host was relaxed with its symmetry kept. On a coarser k-mesh that both codes took, VASP's gap with the supercell's PAW files differs from our DFT code's in HSE06 by −0.013 eV (−1.3%), and in DD-RSH-CAM by −0.074 eV (−6.4%). The conduction-band bottom is set by our DFT code's gap, so depths below it from VASP's cells would change by as much against VASP's own.", "DD-RSH-CAM's share of exact exchange comes from the electronic permittivity in r²SCAN, and wasn't made self-consistent. Fitted to the screening in the random-phase approximation on r²SCAN's bands, its inverse range is 1.17 Å⁻¹.", "The search can still miss a lower structure. In 91 settled defects of a random sample, twelve further random starting structures at each charge that they held lowered the least energy at some Fermi level by over 0.1 eV in 11, in r²SCAN's first supercell. The median of those falls was 0.4 eV (17% of the gap), and the largest 1.9 eV. Counting unstable charges too, 27 of 424 states fell by over 0.1 eV. This record's values include no such further random structures.", "To scale any error here, 0.1 eV is 9.6% of this crystal's gap in HSE06. The tests and other runs of ours that the methods' notes cite mostly used earlier builds of the programs."], "on r²SCAN+rVV10": ["Aligned by the mean electrostatic potential, HSE06's valence-band top lies 0.17 eV below r²SCAN+rVV10's, and its conduction-band bottom 0.13 eV above r²SCAN+rVV10's, whose gap is 0.74 eV with the supercell's settings. Unless it is said below, a deep level stays put while those edges move, so its depth changes by that edge's shift.", "With r²SCAN+rVV10, VASP also relaxed the states that are stable or nearly so in a larger supercell, of 96 atoms whose images lie 14.6 Å apart, and corrected them likewise. That changed their energies by −0.14 eV at +2, −0.24 eV at +1, −0.17 eV at 0, −0.13 eV at −1, +0.02 eV at −1 with the hole trapped and 0.00 eV at −2. In that cell they and the perfect crystal were last relaxed with four k-points in place of one, which by itself changed their energies by up to 0.02 eV, except that a state with a trapped or a widely spread carrier kept one, and takes that change from a state without it. The results include those changes, while the structures and the relaxation that follows a capture are the first cell's. Any other charge takes the change of the nearest one that was repeated without a trapped carrier. Counting from the valence-band top, the first cell alone gave (0/−1) not settled; (−1/−2) at 0.59 eV.", "The level (0/−1) isn't settled, since if the localised hole comes out too deep, it comes out too near the valence band. The crossing (0/−2) doesn't depend on that, and lies 0.37 eV above the valence-band top. At the level (−1/−2) the hole is localised on a single As (one with 1 Al, 2 In and 1 Na neighbours), though it is at the point of spreading. Its energy is taken from the orbital that it empties, in the distorted cell with that orbital filled, since r²SCAN would spread it out, and moves with the valence-band top from r²SCAN to HSE06. At a charge of 0 the hole has a wide orbital made of the band's own states, so that hole's energy is counted from the valence-band top, and moves with it from r²SCAN to HSE06. It isn't clear whether one of its orbitals shifts with a band edge from r²SCAN to HSE06, which leaves its donor level unsettled.", "At a charge of −2, it has 4 As at 2.66 Å, where In had 4 As at 2.63 Å. At a charge of 0, with two unpaired electrons and 53% of the atoms' spin on two As, it has 4 As at 2.75 to 2.78 Å, where In had 4 As at 2.63 Å, and lies 0.4 Å off the site. At a charge of −1 the defect has the localised hole. 51% of its orbital is on one As. The As's bond to Al, of 2.41 Å, lengthens by 0.05 Å, its 2 bonds to In, of 2.58 Å, lengthen by 0.05 Å, and its bond to Na, of 2.66 Å, lengthens by 0.09 Å. The As moves 0.34 Å relative to those neighbours.", "At a charge of +2 it or the atoms near it can rearrange, but the best such structure that was found misses being stable by 0.17 eV where it comes nearest: it has 1 Al at 2.78 Å, 2 In at 2.80 Å and 7 As at 2.80 to 2.98 Å, where In had 4 As at 2.63 Å, and lies 2.6 Å off the site, and one As atom has moved 2.4 Å towards the defect's site, and two As have formed a bond of 2.54 Å.", "These energies put the crystal 8 meV per atom above its competing phases of other formulas, which is within the functional's error, so it is taken as level with them, which narrows the chemical potentials' range or fixes them.", "The following capture's numbers are only for information, and aren't settled, since the carrier is loosely trapped, and in an earlier test in GaN such a one's emission came out 0.8 eV too low, or 23% of its gap. At a charge of −1 the defect can capture an electron from the conduction-band bottom, which frees 0.46 eV. The atoms then move, by 5.2 amu^½ Å in mass-weighted distance, and give 0.25 eV to phonons, so the emission peaks at 0.21 eV. By the forces that set off that motion, the phonons' mean energy is 19 meV, and so the Huang–Rhys factor is 13. That makes the band 0.16 eV wide at half its height in the cold, and 0.27 eV at 300 K. The two states' parabolas cross 0.05 eV up, which is the classical barrier to capture without light. Any error in HSE06's gap passes into these energies.", "These numbers aren't settled, and are only for information. Counted from the valence-band top, the runs put the level (0/−1) at 0.17 eV.", "With the Fermi level at the valence-band top, the formation energy is 2.80 eV at a charge of +1. By these runs that charge is never stable, and in a larger cell the defect may not keep it.", "In GaN, two holes that spread as far over their neighbours as this one still came out about 0.2 eV too deep, or 6% of its gap, in the larger supercell. The charge −1 is stable by only 0.20 eV, which is within this method's error, so it may not be stable at all.", "The chemical potentials rest on energies at 0 K in r²SCAN+rVV10, by our DFT code, of the elements, the host and any competing phases, each relaxed within its symmetry and searched for lower magnetic states in small cells. Those phases were picked from lists of known and predicted crystals by earlier calculations and learned potentials' estimates, so one may have been missed. Unmeasured cells that seem to be only the host with a little of the guest weren't counted.", "The formation energy depends only on the difference between the two chemical potentials, and other pairs may give the same."], "on HSE06": ["Our DFT code then relaxed the perfect cell and six of the defect's structures in HSE06, on the same lattice but without dispersion forces. The perfect cell's atoms hardly moved. The valence-band top and the gap of 1.04 eV are HSE06's by our DFT code for the crystal's own cell, whose atoms were relaxed likewise, but on a k-mesh and with its symmetry kept. That hardly changed the gap.", "A carrier that is widely spread in r²SCAN isn't shown to be localised in the hybrid. In so small a cell such a hole's exchange with itself and the size correction tend to make its level too deep, and it may really be shallow.", "At each structure's end our DFT code searched for a lower electronic state, with the net spin free. The atoms were held in that search, so it can miss a state that is lower only once they have moved. For the states that count it found none more than 0.03 eV lower.", "With r²SCAN+rVV10, VASP also relaxed the states that are stable or nearly so in a larger supercell, of 96 atoms whose images lie 14.6 Å apart, and corrected them likewise. That changed their energies by −0.14 eV at +2, −0.24 eV at +1, −0.17 eV at 0, +0.02 eV at −1 and 0.00 eV at −2. In that cell they and the perfect crystal were last relaxed with four k-points in place of one, which by itself changed their energies by up to 0.02 eV, except that a state with a trapped or a widely spread carrier kept one, and takes that change from a state without it. HSE06 wasn't run in that cell, and its energies at those charges are given the same changes. Any other charge takes the change of the nearest one that was repeated without a trapped carrier. Where its own hole is spread and not trapped, that state takes the change of the one without it.", "As the Fermi level rises through the gap, the defect's charge goes from 0 to −1, then −2. (0/−1) lies 0.41 eV above the valence-band top and 0.63 eV below the conduction-band bottom. (−1/−2) lies 0.47 eV above the valence-band top and 0.56 eV below the conduction-band bottom. No positive state was found to be stable in the gap (though the crossing (+1/0) lies only 0.09 eV inside the valence band).", "Counting from the valence-band top, the study from r²SCAN+rVV10's energies, in the same gap, has (0/−1) unsettled at 0.17 eV; (−1/−2) at 0.57 eV. That study's energy at a charge of −1 isn't plain r²SCAN's, whose self-interaction tends to spread a carrier. The trapped hole's energy is taken from its orbital, as calculated in the same structure without that carrier.", "At a charge of −2, it has 4 As at 2.66 Å, where In had 4 As at 2.63 Å. At a charge of −1, with one unpaired electron and 56% of the atoms' spin on one As, it has 4 As at 2.71 to 2.77 Å, where In had 4 As at 2.63 Å, and lies 0.3 Å off the site. At a charge of 0, with two unpaired electrons and 56% of the atoms' spin on two As, it has 4 As at 2.75 to 2.81 Å, where In had 4 As at 2.63 Å, and lies 0.4 Å off the site.", "At a charge of +2 it can rearrange, but the best such structure that was found misses being stable by 0.18 eV where it comes nearest: it has 1 Al at 2.77 Å, 2 In at 2.80 Å and 7 As at 2.80 to 2.97 Å, where In had 4 As at 2.63 Å, and lies 2.6 Å off the site, and one As atom has moved 2.4 Å towards the defect's site, and two As have formed a bond of 2.53 Å.", "The defect's own relaxation in HSE06 gained 0.01 eV at +2, 0.02 eV at +1, 0.02 eV at 0, 0.00 eV at −1 and 0.00 eV at −2. With self-interaction taken out, the study in r²SCAN traps a hole 0.57 eV from the valence-band top, at a charge of −1. Methods can differ by half an eV or more on such a carrier, even on one structure.", "At a charge of −1 the defect can capture an electron from the conduction-band bottom, which frees 0.56 eV. The atoms then move, by 5.3 amu^½ Å in mass-weighted distance, and give 0.27 eV to phonons, so the emission peaks at 0.29 eV. By the forces that set off that motion, the phonons' mean energy is 20 meV, and so the Huang–Rhys factor is 14. That makes the band 0.17 eV wide at half its height in the cold, and 0.29 eV at 300 K. The two states' parabolas cross 0.08 eV up, which is the classical barrier to capture without light. Any error in HSE06's gap passes into these energies. Stiff modes rule the phonons' mean energy, so the Huang–Rhys factor is a lower bound. This hybrid's light, as it's calculated here, wasn't checked against measurement. This capture's relaxation rests on one k-point in the first supercell, and has no usable check on more. ", "The charge −1 is stable by only 0.03 eV, which is within this method's error, so it may not be stable at all.", "The search can miss holes that are trapped on separate anions, and the hybrid was given a further start for them only where its notes say so, on one choice of atoms. So a state with several holes may lie lower than any here, by some tenths of an eV or more, which would move or add levels on the valence band's side."], "on DD-RSH-CAM": ["Our DFT code then relaxed the perfect cell and six of the defect's structures in DD-RSH-CAM, on the same lattice but without dispersion forces. The perfect cell's atoms hardly moved. The valence-band top and the gap of 1.15 eV are DD-RSH-CAM's by our DFT code for the crystal's own cell, whose atoms were relaxed likewise, but on a k-mesh and with its symmetry kept. That hardly changed the gap. DD-RSH-CAM's share of exact exchange falls from 100% at short range to 9% at long range, which is the inverse of the crystal's electronic permittivity, and is half way between at 0.4 Å.", "A carrier that is widely spread in r²SCAN isn't shown to be localised in the hybrid. In so small a cell such a hole's exchange with itself and the size correction tend to make its level too deep, and it may really be shallow.", "At each structure's end our DFT code searched for a lower electronic state, with the net spin free. The atoms were held in that search, so it can miss a state that is lower only once they have moved. For the states that count it found none more than 0.03 eV lower.", "With r²SCAN+rVV10, VASP also relaxed the states that are stable or nearly so in a larger supercell, of 96 atoms whose images lie 14.6 Å apart, and corrected them likewise. That changed their energies by −0.14 eV at +2, −0.24 eV at +1, −0.17 eV at 0, +0.02 eV at −1 and 0.00 eV at −2. In that cell they and the perfect crystal were last relaxed with four k-points in place of one, which by itself changed their energies by up to 0.02 eV, except that a state with a trapped or a widely spread carrier kept one, and takes that change from a state without it. DD-RSH-CAM wasn't run in that cell, and its energies at those charges are given the same changes. Any other charge takes the change of the nearest one that was repeated without a trapped carrier. Where its own hole is spread and not trapped, that state takes the change of the one without it.", "As the Fermi level rises through the gap, the defect's charge goes from +2 to 0, then −1, then −2. (+2/0) lies 0.02 eV above the valence-band top and 1.14 eV below the conduction-band bottom. It takes more than one electron at once, but there the charge +1 lies 0.06 eV higher, so near that a negative U isn't shown. (0/−1) lies 0.45 eV above the valence-band top and 0.70 eV below the conduction-band bottom. (−1/−2) lies 0.52 eV above the valence-band top and 0.63 eV below the conduction-band bottom.", "Counting from the valence-band top, the study from r²SCAN+rVV10's energies, in HSE06's gap of 1.0 eV, has (0/−1) unsettled at 0.17 eV; (−1/−2) at 0.57 eV. That puts (−1/−2) 0.46 eV below HSE06's conduction-band bottom. That study's energy at a charge of −1 isn't plain r²SCAN's, whose self-interaction tends to spread a carrier. The trapped hole's energy is taken from its orbital, as calculated in the same structure without that carrier.", "At a charge of −2, it has 4 As at 2.66 Å, where In had 4 As at 2.63 Å. At a charge of −1, with one unpaired electron and 54% of the atoms' spin on one As, it has 4 As at 2.71 to 2.75 Å, where In had 4 As at 2.63 Å, and lies 0.3 Å off the site. At a charge of 0, with two unpaired electrons and 55% of the atoms' spin on two As, it has 4 As at 2.74 to 2.80 Å, where In had 4 As at 2.63 Å, and lies 0.4 Å off the site. At a charge of +2, it has 1 Al at 2.77 Å, 2 In at 2.80 Å and 7 As at 2.81 to 2.97 Å, where In had 4 As at 2.63 Å, and lies 2.6 Å off the site, and one As atom has moved 2.4 Å towards the defect's site, and two As have formed a bond of 2.53 Å.", "The defect's own relaxation in DD-RSH-CAM gained 0.01 eV at +2, 0.01 eV at +1, 0.01 eV at 0, 0.00 eV at −1 and 0.00 eV at −2. With self-interaction taken out, the study in r²SCAN traps a hole 0.57 eV from the valence-band top, at a charge of −1. Methods can differ by half an eV or more on such a carrier, even on one structure.", "At a charge of −1 the defect can capture an electron from the conduction-band bottom, which frees 0.63 eV. The atoms then move, by 5.2 amu^½ Å in mass-weighted distance, and give 0.24 eV to phonons, so the emission peaks at 0.39 eV. By the forces that set off that motion, the phonons' mean energy is 19 meV, and so the Huang–Rhys factor is 12. That makes the band 0.16 eV wide at half its height in the cold, and 0.27 eV at 300 K. The two states' parabolas cross 0.16 eV up, which is the classical barrier to capture without light. Any error in DD-RSH-CAM's gap passes into these energies. Stiff modes rule the phonons' mean energy, so the Huang–Rhys factor is a lower bound. This hybrid's light, as it's calculated here, wasn't checked against measurement. This capture's relaxation rests on one k-point in the first supercell, and has no usable check on more. ", "That near the valence-band top, and at so high a charge, (+2/0) may not lie in the gap at all, given the error of the correction for the cell's size.", "The charge −1 is stable by only 0.04 eV, which is within this method's error, so it may not be stable at all.", "The search can miss holes that are trapped on separate anions, and the hybrid was given a further start for them only where its notes say so, on one choice of atoms. So a state with several holes may lie lower than any here, by some tenths of an eV or more, which would move or add levels on the valence band's side.", "At a charge of +2 it has moved so far that it is really an interstitial beside a vacancy.", "This Na has no valence electron left to give once the defect's charge is −2, so at +2 the further holes are on the host's atoms."]}, "run_times": ["HSE06 single point, with a search for lower states, in our DFT code, 2 runs (48 atoms): 125 to 203 s each on 8 vCPUs (Intel Xeon).", "HSE06 relaxation, with a search for lower states, in our DFT code, 7 runs (48 atoms): 192 to 1,771 s each on 8 vCPUs (AMD EPYC, Intel Xeon).", "HSE06 band edges of the host in our DFT code (8 atoms): 7 s on 16 vCPUs (AMD EPYC).", "HSE06 relaxation of the host's own cell in our DFT code (8 atoms): 22 s on 8 vCPUs (Intel Xeon).", "HSE06 band edges of the host in our DFT code (8 atoms): 18 s on 8 vCPUs (AMD EPYC).", "DD-RSH-CAM single point, with a search for lower states, in our DFT code, 2 runs (48 atoms): 237 to 281 s each on 8 vCPUs (AMD EPYC, Intel Xeon).", "DD-RSH-CAM relaxation, with a search for lower states, in our DFT code, 7 runs (48 atoms): 147 to 2,375 s each on 8 vCPUs (AMD EPYC, Intel Xeon).", "DD-RSH-CAM band edges of the host in our DFT code (8 atoms): 8 s on 16 vCPUs (AMD EPYC).", "DD-RSH-CAM relaxation of the host's own cell in our DFT code (8 atoms): 57 s on 8 vCPUs (Intel Xeon).", "DD-RSH-CAM band edges of the host in our DFT code (8 atoms): 63 s on 8 vCPUs (Intel Xeon).", "HSE06 single point of a reference in our DFT code, 2 runs (1 atoms): 14 to 15 s each on 8 vCPUs (AMD EPYC).", "r²SCAN+rVV10 single point, with a search for lower states, in our DFT code, 4 runs (48 atoms): 44 to 111 s each on 8 vCPUs (AMD EPYC, Intel Xeon).", "r²SCAN+rVV10 single point of a reference in our DFT code, 2 runs (1 atoms): 3 s each on 8 vCPUs (AMD EPYC)."]}